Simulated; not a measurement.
{"film": "amorphous InGaZnO₄ of low density (4.75 g/cm³)", "defect": "none", "method": "Plane-wave PAW DFT in VASP 6.6.1, with the potentials In_d, Ga_d_GW, Zn, O and H, at 450 eV, in a periodic amorphous cell of about 72 metal atoms, made self-consistent at the one k-point (¼, ¼, ¼). Each run begins with a rough one in PBEsol, which in a charged cell gives a BRMIX warning, as it starts from neutral atoms. Every run is a single point at a structure that r²SCAN relaxed in our DFT code, in a cell that a learned potential had quenched. r²SCAN and LAK are meta-GGAs, and HSE06 is a screened hybrid. A quadrupole coupling, as NMR sees it, is C_Q = eQV_zz/h, where V_zz is the largest principal value in size of the electric field gradient at the nucleus, with the atoms at rest and no spin. η is that tensor's asymmetry, from 0 to 1, and near 1 the sign of C_Q means little. Q is 2.85783 for ²H, −25.58 for ¹⁷O, 772 for ¹¹⁵In, 107 for ⁷¹Ga and 122 for ⁶⁷Zn, in mb (Pyykkö, Mol. Phys. 116, 1328, 2018), the last good to 8%. The cores are frozen, so their polarisation is left out. Semicore r²SCAN frees the s and p shells under the metals' d shells, with their _sv_GW potentials at 520 eV. In, Ga and Zn count as bonded to O within 2.65, 2.35 and 2.5 Å, and to H within 2.45, 2.2 and 2.25, and H to O within 1.3.", "film's_making": "The film is modelled by 8 cubic, periodic and stoichiometric cells of 168 atoms, with no surface and no hydrogen of their own. A learned potential cooled each from a melt, at 10 K/ps from 1,900 to 700 K, in a swollen box that it then released, which left it less dense, with wider voids. r²SCAN relaxed the cells to zero pressure, though a cube keeps a shear stress of about 1 GPa, and aged them: it put a vacancy (neutral, and +2) or a proton at each O, or a hydride beside each metal atom, relaxed, undid that and relaxed again, and kept any form that was over 0.04 eV lower with no O–O or metal–metal bond. A wider search can still find lower ones. A sputtered or ALD film isn't made so, and its structure may differ.", "known_errors": "Against PySCF's r²SCAN with all electrons in 11 small molecules, the gradients at In, Ga and Zn were on average 10 to 12% too small with the usual potentials, and 2 to 4% with semicore ones, which free the next s and p shells. With either they were about 4% too small at O, and 3% too large at H. In four cells of amorphous InGaZnO₄, semicore potentials raised In's by 10%, Ga's by 9% and Zn's by 4%. No value here is corrected for that. In five defects' cells with the usual potentials, a cutoff of 600 eV or four k-points moved an element's in r²SCAN by under 1% on average. No larger cell was tried, and no second code has repeated a film.", "lab_check": "Against seven measured couplings of Zn, Ga and O in crystalline oxides and hydroxides, r²SCAN's median miss was 20%, which misses our bar of 15%, LAK's 20% and HSE06's 18%. r²SCAN's were 20 to 26% too small at three Ga, 43% at the one Zn, and up to 17% too large at three O. With semicore potentials, which we tried afterwards, its median miss was 18%. We found none at In or H, or in a film.", "series": "Quadrupole couplings: perfect cells of amorphous InGaZnO₄ of low density (4.75 g/cm³)", "cell": {"name": "cell 4", "atoms": "In24 Ga24 Zn24 O96", "side_Å": 13.71, "film's_density_g/cm³": 4.75}, "¹¹⁵In": {"columns": "the atom (and its neighbours), its shortest and longest bonds in Å, C_Q in MHz in r²SCAN, LAK, HSE06 and semicore r²SCAN, and η in r²SCAN", "rows": ["0 (5 O) 2.09 2.19 228 224 241 258 0.94", "1 (5 O) 2.08 2.22 -268 -262 -284 -291 0.41", "2 (5 O) 2.08 2.16 241 237 253 263 0.62", "3 (5 O) 2.12 2.31 -174 -170 -183 -198 0.62", "4 (4 O) 2.04 2.14 194 192 207 218 0.38", "5 (6 O) 2.08 2.54 -156 -155 -164 -164 0.60", "6 (5 O) 2.07 2.22 209 208 220 239 0.81", "7 (5 O) 2.04 2.27 243 240 256 270 0.87", "8 (5 O) 2.03 2.32 286 281 300 316 0.61", "9 (5 O) 2.06 2.19 279 276 296 314 0.68", "10 (5 O) 2.05 2.22 93 93 98 113 0.97", "11 (5 O) 2.04 2.61 -227 -223 -242 -246 0.62", "12 (5 O) 2.01 2.27 -193 -190 -205 -201 0.62", "13 (5 O) 1.99 2.37 -244 -240 -260 -257 0.53", "14 (5 O) 2.03 2.38 235 230 246 255 0.60", "15 (4 O) 1.98 2.12 -326 -319 -347 -362 0.67", "16 (5 O) 2.04 2.32 -310 -307 -329 -327 0.95", "17 (5 O) 2.10 2.21 -175 -172 -186 -211 0.48", "18 (4 O) 2.02 2.10 340 332 361 383 0.72", "19 (4 O) 2.03 2.09 170 167 180 188 0.38", "20 (5 O) 2.08 2.25 -180 -177 -190 -194 0.54", "21 (5 O) 2.06 2.24 -140 -136 -150 -144 0.82", "22 (5 O) 2.05 2.29 353 348 378 384 0.12", "23 (5 O) 2.08 2.31 285 280 302 321 0.57"], "mean_size_of_C_Q_MHz": {"all": {"r²SCAN": 231, "LAK": 227, "HSE06": 245, "semicore r²SCAN": 255}, "the 4 with 4 O": {"r²SCAN": 258, "LAK": 253, "HSE06": 274, "semicore r²SCAN": 287}, "the 19 with 5 O": {"r²SCAN": 230, "LAK": 226, "HSE06": 243, "semicore r²SCAN": 253}}}, "⁷¹Ga": {"columns": "the atom (and its neighbours), its shortest and longest bonds in Å, C_Q in MHz in r²SCAN, LAK, HSE06 and semicore r²SCAN, and η in r²SCAN", "rows": ["24 (4 O) 1.81 1.95 22.3 22.4 23.2 24.1 0.20", "25 (4 O) 1.80 1.95 -23.2 -23.2 -24.2 -24.9 0.85", "26 (4 O) 1.80 1.88 -18.1 -18.3 -19.1 -19.6 0.63", "27 (4 O) 1.82 1.94 -20.9 -20.9 -21.8 -22.4 0.93", "28 (4 O) 1.82 1.87 10.3 10.3 10.6 11.1 0.27", "29 (4 O) 1.82 1.88 16.1 16.1 16.9 17.5 0.94", "30 (4 O) 1.80 1.88 -15.9 -15.9 -16.8 -17.0 0.72", "31 (4 O) 1.83 1.91 -15.6 -15.6 -16.4 -17.4 0.94", "32 (5 O) 1.86 2.01 -8.2 -8.3 -8.8 -8.7 0.90", "33 (4 O) 1.83 1.89 15.0 14.9 15.6 15.9 0.55", "34 (5 O) 1.82 2.08 -18.6 -18.7 -19.3 -19.9 0.15", "35 (4 O) 1.79 1.95 -20.6 -20.6 -21.6 -22.8 0.73", "36 (4 O) 1.81 1.92 32.2 32.0 33.4 34.8 0.30", "37 (4 O) 1.77 1.91 -25.0 -25.0 -26.3 -27.9 0.88", "38 (4 O) 1.81 1.90 15.9 16.0 16.3 17.0 0.53", "39 (4 O) 1.79 1.87 -16.8 -16.9 -17.3 -17.8 0.90", "40 (4 O) 1.81 1.95 24.1 24.1 25.1 26.1 0.80", "41 (4 O) 1.83 1.90 19.4 19.2 20.1 21.0 0.51", "42 (4 O) 1.83 1.88 15.5 15.5 15.9 16.7 0.22", "43 (4 O) 1.81 1.86 17.8 17.9 18.4 19.1 0.22", "44 (4 O) 1.82 1.88 14.2 14.2 14.9 15.2 0.21", "45 (4 O) 1.80 1.93 18.4 18.4 19.2 19.9 0.44", "46 (4 O) 1.81 1.87 -18.5 -18.5 -19.6 -19.7 0.78", "47 (4 O) 1.81 1.93 26.8 26.8 27.8 29.0 0.30"], "mean_size_of_C_Q_MHz": {"all": {"r²SCAN": 18.7, "LAK": 18.7, "HSE06": 19.5, "semicore r²SCAN": 20.2}, "the 22 with 4 O": {"r²SCAN": 19.2, "LAK": 19.2, "HSE06": 20.0, "semicore r²SCAN": 20.8}}}, "⁶⁷Zn": {"columns": "the atom (and its neighbours), its shortest and longest bonds in Å, C_Q in MHz in r²SCAN, LAK, HSE06 and semicore r²SCAN, and η in r²SCAN", "rows": ["48 (4 O) 1.94 2.03 43.0 43.7 43.2 44.5 0.11", "49 (4 O) 1.89 2.07 -20.5 -20.6 -21.5 -20.7 0.62", "50 (4 O) 1.97 2.04 11.7 11.9 12.0 11.9 0.61", "51 (4 O) 1.93 2.01 12.1 12.2 12.2 12.8 0.54", "52 (4 O) 1.90 2.10 16.1 16.3 16.7 16.3 0.89", "53 (4 O) 1.92 2.07 33.1 33.6 33.3 34.9 0.68", "54 (4 O) 1.97 2.03 18.8 19.0 -19.5 19.4 0.99", "55 (4 O) 1.91 2.23 38.1 38.7 38.4 39.4 0.30", "56 (4 O) 1.88 2.13 -26.1 -26.3 -27.3 25.9 0.97", "57 (4 O) 1.89 2.11 -31.1 -31.1 -32.6 -31.5 0.73", "58 (3 O) 1.86 1.96 49.5 50.4 50.4 51.6 0.45", "59 (4 O) 1.93 2.04 46.3 47.4 46.7 47.8 0.20", "60 (4 O) 1.89 2.04 23.1 23.7 23.7 23.4 0.14", "61 (4 O) 1.87 2.14 35.1 35.2 35.5 36.1 0.78", "62 (4 O) 1.93 2.10 25.6 26.1 26.0 27.3 0.94", "63 (4 O) 1.88 2.05 -16.5 -16.6 -17.0 -16.5 0.13", "64 (4 O) 1.92 2.12 32.6 33.1 33.5 33.0 0.49", "65 (4 O) 1.92 2.04 28.2 28.7 28.6 28.9 0.47", "66 (3 O) 1.87 1.95 48.4 49.3 49.3 50.6 0.38", "67 (4 O) 1.93 1.99 -12.5 -12.6 -12.9 -12.5 0.42", "68 (4 O) 1.91 2.07 21.2 21.5 21.7 21.2 0.74", "69 (4 O) 1.92 2.00 -18.5 -18.7 -19.5 -18.9 0.85", "70 (4 O) 1.90 1.98 -5.7 -5.8 -5.7 -6.1 0.81", "71 (4 O) 1.90 2.06 35.3 35.9 35.9 36.5 0.34"], "mean_size_of_C_Q_MHz": {"all": {"r²SCAN": 27.0, "LAK": 27.4, "HSE06": 27.6, "semicore r²SCAN": 27.8}, "the 22 with 4 O": {"r²SCAN": 25.0, "LAK": 25.4, "HSE06": 25.6, "semicore r²SCAN": 25.7}}}, "¹⁷O": {"columns": "the atom (and its neighbours), its shortest and longest bonds in Å, C_Q in MHz in r²SCAN, LAK, HSE06 and semicore r²SCAN, and η in r²SCAN", "rows": ["72 (In3) 2.04 2.13 -3.35 -3.04 3.60 -3.34 0.97", "73 (In2Zn) 1.91 2.07 5.61 -5.19 5.92 5.58 0.98", "74 (In2Ga) 1.86 2.15 6.06 5.62 6.34 6.06 0.54", "75 (GaZn2) 1.81 1.92 4.83 4.48 4.99 4.84 0.69", "76 (InGa2Zn) 1.88 2.23 3.94 3.71 4.10 3.93 0.56", "77 (Ga2Zn) 1.81 2.04 -3.31 -3.15 -3.41 -3.33 0.98", "78 (InGaZn) 1.85 2.07 3.80 3.38 4.02 3.80 0.72", "79 (InGaZn) 1.82 2.08 3.67 3.29 3.83 3.67 0.64", "80 (GaZn2) 1.81 1.92 3.92 3.59 4.04 3.91 0.60", "81 (Ga2Zn) 1.83 1.99 5.17 4.69 5.34 5.17 0.82", "82 (In2Zn2) 1.95 2.20 -1.24 -1.20 -1.29 -1.22 0.27", "83 (Ga2Zn) 1.80 1.99 5.82 5.52 5.99 5.83 0.69", "84 (InGaZn) 1.80 2.10 4.63 4.23 4.82 4.64 0.64", "85 (In2Ga) 1.91 2.12 5.95 5.44 6.23 5.94 0.14", "86 (In2Ga) 1.82 2.22 3.37 -3.17 3.52 3.38 0.97", "87 (InGa2) 1.79 2.08 5.54 5.06 5.78 5.56 0.50", "88 (InGaZn) 1.81 2.09 3.83 3.57 3.97 3.82 0.72", "89 (InGaZn) 1.83 2.08 -4.73 -4.34 -4.97 -4.73 0.72", "90 (InGa2) 1.83 2.19 -5.38 -4.99 -5.54 -5.37 0.74", "91 (In2GaZn) 1.82 2.54 4.36 4.04 4.55 4.36 0.19", "92 (InGaZn2) 1.93 2.15 1.93 1.77 2.06 1.92 0.73", "93 (In2Zn) 1.93 2.06 5.65 5.19 5.91 5.65 0.46", "94 (InZn2) 1.88 1.99 5.52 4.95 5.77 5.53 0.39", "95 (In2Zn) 1.93 2.12 5.12 4.53 5.39 5.10 0.04", "96 (In2Ga) 1.88 2.19 4.73 4.31 4.95 4.73 0.19", "97 (In2Zn) 2.06 2.09 6.40 5.95 6.60 6.37 0.35", "98 (In3Ga) 1.87 2.38 -2.68 -2.45 -2.81 -2.66 0.62", "99 (InGaZn) 1.82 2.13 5.36 4.90 5.60 5.37 0.65", "100 (InGa2) 1.82 2.10 5.47 5.17 5.63 5.47 0.14", "101 (InZn3) 2.04 2.12 2.59 2.35 2.73 2.56 0.85", "102 (InGa2) 1.85 2.12 5.50 4.98 5.72 5.50 0.45", "103 (In2Ga) 1.82 2.15 4.95 4.55 5.15 4.94 0.08", "104 (In2GaZn) 1.90 2.31 2.88 2.64 3.08 2.90 0.82", "105 (InGaZn) 1.84 2.04 4.93 4.52 5.17 4.93 0.45", "106 (GaZn2) 1.87 1.98 4.45 4.05 4.66 4.46 0.63", "107 (In2GaZn) 1.95 2.29 3.15 3.08 3.27 3.14 0.24", "108 (InZn2) 1.86 2.03 5.25 4.85 5.46 5.24 0.74", "109 (InGaZn) 1.86 2.08 4.86 4.57 5.00 4.87 0.40", "110 (In2GaZn) 1.95 2.24 4.56 4.10 4.79 4.56 0.15", "111 (Ga2Zn) 1.82 2.10 5.39 4.94 5.60 5.41 0.81", "112 (In2GaZn) 1.92 2.25 2.47 2.19 2.68 2.48 0.17", "113 (InGaZn) 1.80 2.06 4.28 3.97 4.44 4.28 0.61", "114 (In2GaZn) 1.87 2.22 -2.27 -2.18 -2.35 -2.28 0.27", "115 (In2Zn2) 1.96 2.32 -2.91 -2.67 -3.10 -2.90 0.73", "116 (In3) 2.02 2.12 5.99 5.39 6.30 5.97 0.53", "117 (In2Ga) 1.90 2.12 5.68 5.25 5.90 5.67 0.21", "118 (In2Ga) 1.88 2.12 4.94 4.60 5.13 4.92 0.42", "119 (In2Zn) 1.87 2.10 5.00 4.50 5.25 5.00 0.17", "120 (Ga2Zn) 1.80 2.01 3.90 3.58 4.07 3.91 0.81", "121 (InZn2) 1.92 2.05 3.22 2.94 3.36 3.21 0.88", "122 (InGaZn) 1.83 2.14 5.04 4.68 5.24 5.04 0.41", "123 (InGa2) 1.86 2.14 5.80 5.33 6.04 5.79 0.52", "124 (InZn2) 1.87 2.06 5.26 4.74 5.47 5.26 0.37", "125 (In2Ga) 1.85 2.16 4.71 4.18 5.01 4.72 0.53", "126 (InGaZn) 1.87 2.12 4.88 4.46 5.03 4.88 0.58", "127 (In2Zn) 1.89 2.07 5.07 4.50 5.41 5.08 0.39", "128 (InGaZn) 1.83 2.10 5.56 5.08 5.78 5.55 0.13", "129 (In2Ga) 1.84 2.19 5.14 4.77 5.35 5.14 0.31", "130 (InGaZn) 1.85 2.19 5.52 5.04 5.77 5.53 0.21", "131 (InGaZn) 1.85 2.08 5.32 4.89 5.50 5.28 0.31", "132 (Zn4) 1.94 2.05 -2.43 -2.33 -2.53 -2.43 0.15", "133 (Ga2Zn) 1.83 1.99 4.11 3.82 -4.29 4.11 0.98", "134 (InGa) 1.77 1.98 -6.13 -5.61 -6.44 -6.14 0.60", "135 (In2Ga) 1.84 2.13 4.50 4.03 4.77 4.51 0.45", "136 (Ga2Zn) 1.81 1.93 4.33 4.00 4.50 4.35 0.78", "137 (Ga2Zn) 1.81 1.98 4.26 3.95 4.44 4.27 0.66", "138 (GaZn2) 1.80 1.97 4.68 4.39 4.76 4.65 0.35", "139 (InGaZn) 1.85 2.04 3.20 2.94 3.34 3.21 0.60", "140 (InGaZn) 1.85 2.11 3.06 2.82 3.22 3.06 0.47", "141 (InGa2) 1.83 2.14 4.84 4.48 5.02 4.85 0.33", "142 (GaZn2) 1.79 1.92 -4.74 -4.43 -4.95 -4.75 0.79", "143 (In2Zn) 1.88 2.10 5.38 4.96 5.62 5.37 0.65", "144 (Ga2Zn) 1.83 2.04 -4.66 -4.40 -4.82 -4.68 0.75", "145 (InGaZn) 1.81 2.14 5.51 5.13 5.70 5.50 0.28", "146 (Ga2Zn) 1.88 1.97 4.22 3.93 4.37 4.21 0.73", "147 (In3) 2.04 2.13 5.17 4.56 5.47 5.16 0.56", "148 (InZn3) 1.92 2.27 -0.60 -0.47 0.60 -0.60 0.66", "149 (InGaZn) 1.85 2.12 5.86 5.41 6.06 5.86 0.54", "150 (In2GaZn) 1.91 2.27 2.01 1.73 2.18 2.02 0.25", "151 (InGa2) 1.81 2.08 4.04 3.67 4.22 4.04 0.16", "152 (InGaZn2) 1.91 2.17 3.30 3.18 3.38 3.29 0.45", "153 (In2Zn2) 2.05 2.21 2.39 2.17 2.54 2.38 0.78", "154 (GaZn3) 1.96 2.08 1.61 1.46 1.65 1.61 0.72", "155 (In2GaZn) 1.85 2.31 2.47 2.35 2.53 2.46 0.85", "156 (InGa2) 1.81 2.07 6.03 5.53 6.25 6.04 0.05", "157 (Ga2Zn) 1.81 2.07 4.15 3.81 4.33 4.17 0.64", "158 (InGaZn) 1.80 2.08 4.89 4.46 5.13 4.89 0.19", "159 (In2Zn) 1.95 2.09 5.48 5.05 5.70 5.46 0.55", "160 (InGa2) 1.89 2.22 4.80 4.49 5.00 4.80 0.34", "161 (InGa2Zn) 1.88 2.61 2.57 2.40 2.70 2.58 0.65", "162 (InGaZn) 1.84 2.12 4.38 4.01 4.59 4.38 0.64", "163 (InGa2) 1.84 2.32 4.19 3.93 4.35 4.21 0.07", "164 (In2Zn) 1.89 2.12 5.42 4.94 5.64 5.41 0.52", "165 (InGa2) 1.82 2.10 3.94 3.59 4.07 3.93 0.55", "166 (GaZn3) 1.86 2.07 -1.52 -1.44 -1.63 -1.55 0.64", "167 (In3Ga) 1.87 2.25 2.36 2.19 2.47 2.35 0.69"], "mean_size_of_C_Q_MHz": {"all": {"r²SCAN": 4.33, "LAK": 3.99, "HSE06": 4.52, "semicore r²SCAN": 4.33}, "the 73 with 3 metals": {"r²SCAN": 4.84, "LAK": 4.45, "HSE06": 5.05, "semicore r²SCAN": 4.84}, "the 22 with 4 metals": {"r²SCAN": 2.56, "LAK": 2.37, "HSE06": 2.68, "semicore r²SCAN": 2.55}}}, "run_times": ["r²SCAN ground state, with core levels and field gradients, in VASP (168 atoms): 566 s on 16 vCPUs (Intel Xeon).", "LAK ground state, with core levels and field gradients, in VASP (168 atoms): 1,324 s on 16 vCPUs (AMD EPYC).", "HSE06 ground state, with core levels and field gradients, in VASP (168 atoms): 2,520 s on 16 vCPUs (AMD EPYC).", "semicore r²SCAN ground state, with core levels and field gradients, in VASP (168 atoms): 3,598 s on 16 vCPUs (AMD EPYC)."]}